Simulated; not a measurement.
{"formula": "NiRh4Ir", "space_group": "C2/c", "property": "relaxed structure and formation energy", "method": {"name": "r²SCAN", "program": "dft", "known_error": "On magnetic metals in our tests, it missed measured formation enthalpies by 0.08 eV per atom and volumes by 2% on average. Its competing phases and elements may have used any of our builds. Put on one zero, their energies agreed within 0.13 meV per atom in nine of ten, but about one magnetic run in fifty ended in another state."}, "notes": ["A learned potential took the relaxation's first steps, and DFT finished it. No distortion of lower symmetry was looked for, except any that an order of spins or orbitals brings, so the crystal may be unstable against one.", "The values with spin–orbit coupling rest on a further run, with no atom moved and the spins started along c. All the others leave it out.", "The hull is built from a list of measured and predicted phases of these elements, in the same method. Most of those were relaxed by a learned potential and then loosely by DFT, which in a few left the potential's cell as it was.", "In our tests the cohesive energies of 22 transition metals missed by 0.4 eV per atom on average, and a compound carries its elements' errors in proportion.", "The states at the Fermi level are averaged over about 0.1 eV.", "A label such as Rh1 counts that element's sites, in the structure's order.", "The formation energy is relative to ferromagnetic fcc Ni, fcc Rh and fcc Ir.", "Our list of phases has no other structure of this formula, so none was compared.", "r²SCAN can give a metal moments that are too large, or that the real one lacks, and can choose the wrong order."], "structure": {"cell": {"a": 8.019, "b": 4.636, "c": 9.081, "beta": 107.27}, "sites": [["Ni", "4c", 0.25, 0.25, 0], ["Rh", "8f", 0.0821, 0.2459, 0.4999], ["Rh", "8f", 0.1691, 0.4191, 0.2497], ["Ir", "4e", 0, 0.9115, 0.25]], "relaxed_in": "r²SCAN", "before_relaxation": {"source": "a calculated one from the Alexandria database", "space_group": "C2/c", "cell": {"a": 8.09, "b": 4.675, "c": 9.19, "beta": 107.13}, "sites": [["Ni", "4c", 0.25, 0.25, 0], ["Rh", "8f", 0.0821, 0.2461, 0.4995], ["Rh", "8f", 0.1688, 0.418, 0.2497], ["Ir", "4e", 0, 0.9116, 0.25]]}}, "values": {"formation_energy_eV_per_atom": 0.031, "energy_above_hull_meV_per_atom": 46, "cohesive_energy_eV_per_atom": 5.56, "band_gap_eV": 0.0, "states_at_fermi_level_per_eV_per_atom": 1.22, "unenhanced_sommerfeld_coefficient_mJ_per_K2_per_mol_of_atoms": 2.88, "density_g_per_cm3": 13.65, "volume_Å3_per_atom": 13.43, "magnetic_order": "ferromagnetic", "kind_of_order_is_decided_in_this_method": true, "net_moment_μB_per_formula_unit": 2.52, "formation_energy_with_spin_orbit_eV_per_atom": 0.024, "band_gap_with_spin_orbit_eV": 0.0, "states_at_fermi_level_with_spin_orbit_per_eV_per_atom": 1.25, "dimensions_of_bonding": 3, "is_polar": false, "nearest_neighbours_Å": {"Rh–Rh": 2.63, "Ni–Ir": 2.65, "Rh–Ir": 2.65}, "neighbours": {"Ni": "2 Ir at 2.65 Å and 10 Rh (2 at 2.65, 6 at 2.66 and 2 at 2.70 Å) [cuboctahedron]", "Rh1": "7 Rh at 2.63 to 2.70 Å, 2 Ir at 2.65 and 2.66 Å and 3 Ni (2 at 2.66 and 1 at 2.70 Å) [cuboctahedron]", "Rh2": "3 Ir (1 at 2.65, 1 at 2.66 and 1 at 2.72 Å), 7 Rh at 2.65 to 2.71 Å and 2 Ni at 2.65 and 2.66 Å [anticuboctahedron]", "Ir": "10 Rh (4 at 2.65, 4 at 2.66 and 2 at 2.72 Å) and 2 Ni at 2.65 Å [anticuboctahedron]"}, "lowest_mixture_of_other_formulas": [{"formula": "Rh4Ir", "space_group": "I4/m", "share_of_atoms": 0.729, "formation_energy_eV_per_atom": -0.018, "structure_is_from": "Alexandria"}, {"formula": "Ni4Rh", "space_group": "I4/m", "share_of_atoms": 0.208, "formation_energy_eV_per_atom": -0.002, "structure_is_from": "Alexandria"}, {"formula": "Rh2Ir", "space_group": "Immm", "share_of_atoms": 0.062, "formation_energy_eV_per_atom": -0.025, "structure_is_from": "Alexandria"}], "energy_above_that_mixture_meV_per_atom": 46}, "run_times": {"relaxation_and_ground_state": ["The learned potential PET-OMat, first guess at the structure, which DFT may not use (12 atoms): 7 s on 4 vCPUs (Intel Xeon).", "r²SCAN single point, 2 runs (12 atoms): 21 s (64 k-points, spin-polarised) and 22 s (288 k-points, light settings) on 4 vCPUs (Intel Xeon).", "r²SCAN single point, 17 runs (spin-polarised): from 10 s (12 atoms, 288 k-points, light settings) to 1.9 min (24 atoms, 144 k-points, light settings) on 16 vCPUs, summing to 12 min.", "r²SCAN relaxation, 2 runs (spin-polarised): 15 s (12 atoms, 256 k-points, 5 steps) and 51 s (24 atoms, 128 k-points, 4 steps) on 16 vCPUs (AMD EPYC).", "r²SCAN single point with band energies (12 atoms, 576 k-points, bands at 378 k-points, spin-polarised): 2.6 min on 16 vCPUs (Intel Xeon).", "r²SCAN single point with density of states (12 atoms, 144 k-points, 1,152-point k-mesh for the density of states, spin-polarised): 38 s on 16 vCPUs (Intel Xeon).", "r²SCAN+SOC single point with density of states (12 atoms, 144 k-points, 1,152-point k-mesh for the density of states): 2.6 min on 16 vCPUs (Intel Xeon).", "Together these used 5.0 vCPU-hours."]}}